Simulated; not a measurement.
{"property": "adsorption energy", "adsorbate": "TiF4", "adsorbate_name": "titanium tetrafluoride", "adsorbate_formula": "F4Ti", "surface": "Ru(0001), with a full layer of H in fcc hollows", "series": ["Adsorption of compounds of Ti on Ru(0001), with a full layer of H in fcc hollows, changing the ligands", "Adsorption of the compounds MF4 on Ru(0001), with a full layer of H in fcc hollows, changing the central atom M", "Adsorption of TiF4 on Ru(0001), changing how the surface is ended"], "definition": "The energy of the slab with one adsorbate, less those of the relaxed clean slab and the free adsorbate, so that a negative one means binding. It has no zero-point, thermal or spin–orbit term.", "method": "Plane-wave PAW DFT, with a dipole correction and Gaussian smearing of 0.2 eV, extrapolated to none. r²SCAN+rVV10 relaxed the slabs at a cutoff of 570 eV with a shifted 2×2 mesh, and their energies are single points with a shifted 3×3 mesh. rev-vdW-DF2 and vdW-DF2 each relaxed the lowest structure and its references again, with no search of its own (so a looser form may be lower in it) and with the slab scaled to its own lattice, at 510 eV (570 for vdW-DF2). The free adsorbate is in a box, at Γ with 0.01 eV of smearing. The DFT code's cutoffs are the middle of a smooth edge, and its single points have its search for lower electronic states. The slab's runs have no spin, and that with the adsorbate was tested for a magnetic state.", "slab": "The slab was cut from the bulk crystal, with 4 atomic layers. The lowest 2 are held at the bulk's places. Its cell has 64 Ru and 16 H, and one adsorbate on one side, which is 0.99 per nm².", "search": "The learned potential PET-MAD with D3 and another learned potential proposed poses from 208 starts and 48 further moves. DFT took a few steps in 10 trials, and went on to relax 4. The search was for the whole molecule, and didn't look for its reactions, whose products may lie much lower. Starts were put in contact, so a barrier may lie between the gas and a structure here.", "known_errors": "This sort of face wasn't checked against measurements. On others r²SCAN+rVV10 mostly bound small adsorbates too strongly, with mean errors of 23% for atoms, radicals and CO on bare metals, 31% for other molecules there and 41% on bare conducting compounds. Against the RPA on its own structures, on Cu, Ru, Mo and TiN, r²SCAN+rVV10 bound molecules more strongly by 0.42 eV on average (44%, in 38 cases), and atoms and radicals by 0.45 eV (12%, in 17). rev-vdW-DF2 did so by 21% and 13%. In 70 random cases, two searches that were at least as thorough as this one differed by over 0.05 eV in five (by up to 1.2 eV, or about 50%), and in a sixth only one of them found a minimum with the molecule whole. So a lower structure is missed in a few per cent or more. In 25 cases, 1.3 to 2 times the area moved the energy by 0.02 eV on average (1%), and 0.19 at most. On ten metallic faces two more held layers moved CO's and O's energies by 0.06 eV on average (2%), and by 0.13 at most.", "adsorption_energy_eV": {"r²SCAN+rVV10": -0.33, "rev-vdW-DF2": -0.22, "vdW-DF2": -0.25}, "agreement": "The 3 functionals agree on the sign. They span 0.11 eV, or 33% of r²SCAN+rVV10's value.", "in_r²SCAN+rVV10": {"geometry": {"about": "A bond here is a distance within 0.4 Å of the sum of two covalent radii, or 0.3 Å with H.", "binding": "No atom of it is within bonding distance of the surface, and it has no ordinary hydrogen bond.", "pair_that_comes_nearest_to_a_bond_ang": {"adsorbate Ti to surface H": 2.98}, "height_of_its_lowest_F_over_the_outermost_Ru_ang": 3.47, "its_most_changed_bonds_free_and_adsorbed_ang": {"Ti–F": [[1.748, 1.752], [1.748, 1.752], [1.748, 1.752], [1.748, 1.746]]}, "largest_move_in_the_slab_but_for_H_ang": {"Ru": 0.0}, "shortest_distance_to_its_periodic_images_ang": 7.9}, "parts_of_the_energy_eV": {"straining_the_slab": 0.0, "straining_the_adsorbate": 0.01, "joining_the_two_in_those_shapes": -0.34}, "rVV10's_term_within_the_whole_eV": -0.24, "bader_charges_e": {"net_on_the_adsorbate's_atoms": -0.05}, "dipole_of_the_free_adsorbate_debye": 0.0, "work_function_clean_and_covered_eV": [5.08, 5.12], "vibrations": {"about": "Harmonic and unscaled. The slab is fixed. Modes against the surface are rough, and those under 100 cm⁻¹ aren't listed.", "free_per_cm": [801, 798, 798, 707, 214, 213, 213, 188, 188], "adsorbed_per_cm": [795, 784, 784, 700, 215, 215, 198, 186, 186], "change_of_zero_point_energy_on_adsorption_eV": 0.01}, "structure": {"about": "In Å, from the slab's nearest atom, with z along the outward normal.", "cell_ang": [[10.788, 0.0, 0.0], [-5.394, 9.343, 0.0], [0.0, 0.0, 24.0]], "adsorbate": ["Ti -2.70 0.01 2.98", "F -2.70 0.01 4.72", "F -4.14 0.84 2.44", "F -2.70 -1.66 2.44", "F -1.26 0.84 2.44"], "nearest_atoms_of_the_slab": ["H 0.00 0.00 0.00", "H -4.05 2.35 0.00", "H -1.35 -2.33 0.00", "H -5.41 0.00 0.00", "H -1.36 2.35 0.00", "H -4.06 -2.33 0.00", "H -2.70 0.00 0.00", "Ru -4.06 0.79 -1.03", "Ru -1.36 0.79 -1.03", "Ru -2.71 -1.55 -1.03", "H 1.34 2.34 0.00", "H -2.70 -4.66 0.00", "H -6.75 2.34 0.00"]}}, "as_the_other_functionals_relaxed_it": {"rev-vdW-DF2": {"lattice_longer_by_percent": 0.5, "distance_from_its_Ti_to_H_ang": 3.18}, "vdW-DF2": {"lattice_longer_by_percent": 3.6, "distance_from_its_Ti_to_H_ang": 3.23}}, "orbital_levels_from_the_vacuum_eV": {"about": "An empty level within 1.2 eV of the vacuum is left out.", "r²SCAN+rVV10": {"free_adsorbate": {"highest_filled": -10.9, "lowest_empty": -3.96}}}, "runs_below": "They are those on the slab with its adsorbate, and any that ran out of memory. The references' had like inputs, and are left out with their warnings. The first steps were stopped after six on purpose, which the DFT code can call a failure.", "run_times": ["relaxations with a learned potential, and not DFT (85 atoms): 15 s on one shared H100.", "search for poses with the learned potential PET-MAD-S 1.6.0 and D3 (85 atoms): 685 s on 16 vCPUs (AMD EPYC).", "r²SCAN+rVV10 first steps from several poses in the DFT code, 3 runs (85 atoms): 730 to 826 s each on 8 vCPUs (Intel Xeon).", "r²SCAN+rVV10 relaxation (85 atoms): 61 s on 8 vCPUs (AMD EPYC).", "r²SCAN+rVV10 forces at displaced structures, for vibrations, in the DFT code (85 atoms): 2,011 s on 8 vCPUs (AMD EPYC).", "r²SCAN+rVV10 single point (85 atoms): 1,311 s on 16 vCPUs (Intel Xeon).", "r²SCAN+rVV10 single point, 3 runs (85 atoms): 322 to 435 s each on 8 vCPUs (AMD EPYC, Intel Xeon).", "rev-vdW-DF2 relaxation (85 atoms): 447 s on 8 vCPUs (Intel Xeon).", "rev-vdW-DF2 single point (85 atoms): 102 s on 8 vCPUs (Intel Xeon).", "vdW-DF2 relaxation (85 atoms): 114 s on 8 vCPUs (AMD EPYC).", "vdW-DF2 single point (85 atoms): 120 s on 8 vCPUs (Intel Xeon)."]}